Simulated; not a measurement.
{"step": "CH3C(O)CHC(CH2)O* → CH3C(O)CHCCH2* + O*", "covered_by": "Si*, 25 in the cell, or 15.8 a nm²", "face": "PtSi(011)", "about": "Part of a network of reactions for the thermal atomic layer deposition of PtSi on itself. The slab was cut from the crystal at rev-vdW-DF2's lattice (a = 5.657, b = 3.626, c = 5.967 Å), and is 8.2 Å thick, with its lowest 50% of atoms held and Si outermost. In rev-vdW-DF2 it had the lowest surface energy of 37 endings of 9 low-index faces that aren't polar, each in its smallest cell, at chemical potentials midway between those of the film's equilibria with its two neighbouring solids. In rev-vdW-DF2's tests of this slab with Cl, CO and an adatom, a finer k-mesh than the energies' moved an energy of adsorption by up to 0.02 eV (1.4%), and more held layers by 0.11 eV (9.7%), where the percentages are of those energies' mean size.", "method": "Plane-wave PAW DFT in our DFT code. rev-vdW-DF2 made the structures and vibrations, from starts that learned potentials proposed, and r²SCAN+rVV10, optB88-vdW and RPBE are single points on those structures. optB88-vdW is close kin to rev-vdW-DF2, so their agreement shows little. RPBE has no dispersion, so it binds large fragments too weakly, to the slab and to each other. A star marks what is adsorbed. Energies are electronic, with no zero-point energy unless they say so. PET-MAD ran with D3 dispersion. The slab is Pt48Si48, with its lowest 48 atoms held, in a cell of 1.58 nm² by 30 Å, with a dipole correction. Its k-mesh is 2×2 shifted for structures and 2×2 shifted for energies, which are extrapolated from a Gaussian smearing of 0.2 eV. Each energy had a search for lower electronic states. rev-vdW-DF2's also tested for a magnet, and the other methods have spin only where it found one. In a bond or a structure the slab's atoms are marked (s) and the layer's (l), and z is from the slab's highest atom under the layer alone. Atoms count as bonded within 1.22 times the sum of their covalent radii plus 0.1 Å, and hollows of different stacking aren't told apart. Wavenumbers are with the slab held still, so by the reduced mass the stretch of a bond to one of its atoms is too low, by up to about half where that atom is much the lighter. The layer is held still too, so the stretch of a heavy atom's bond to one of its light atoms can be several times too low. The layer serves as the surface. Its atoms stay near their places in the lowest arrangement found in which all touch the slab, and none of the slab's moves by over about 1.8 Å. Each energy is taken against that layer alone. Whatever the equation names is added to the whole layer. Whether such a layer would form, or last at a process's temperature, isn't tested here. Each reactant and product is at its lowest found, in a cell of its own with the whole layer.", "the_layer_alone_in_rev-vdW-DF2": {"copies_by_their_bonds": {"Si to 1 Pt and 1 Si": 13, "Si to 1 Si": 7, "Si to 1 Pt and 2 Si": 2, "Si to 2 Pt and 1 Si": 2, "no bond to the slab": 1}, "contacts_of_bonding_length_between_copies": {"Si–Si": 39}, "it_rebuilds_the_face": "It moves atoms of the slab by up to about 0.8 Å."}, "search": "The learned potential PET-MAD began 18 scans and 40 guesses with the bonds half made, and refined the lowest. DFT tried 1 of its lowest paths, and a lower one may exist. Moves between sites are taken to be faster than the step.", "known_errors": ["Against 15 barriers of small molecules on Ru, Rh, Ir and NiAl, derived from measurements (three are those of functionals that match molecular beams, one of them RPBE), the mean absolute error was 0.41 eV (46% of the mean size) in rev-vdW-DF2, 0.50 (55%) in r²SCAN+rVV10, 0.35 (39%) in optB88-vdW and 0.16 (18%) in RPBE. On average rev-vdW-DF2 put the 7 from the gas 0.56 eV (77%) too low, the 5 splittings on the surface 0.29 eV (31%) too low and the 3 recombinations 0.28 eV (22%) too high. In rev-vdW-DF2, 29 differences between them of over 0.2 eV (0.87 on average) were 58% off, and 86% had the right sign. So rev-vdW-DF2 missed our pass mark (0.2 eV and 25%, with differences under 50% off and 85% right in sign). RPBE met it. Trends between faces are barely tested. No measured case had a halogen, a precursor or a large ligand, or was on Mo or a silicide.", "That check is of clean faces. Among spectators only two values were checked, water's binding among O on Ru and CO's barrier to burning among O on Rh (with 0.44 of a layer, against the measured 0.5), and the mean absolute error was 0.18 eV (20% of the mean size) in rev-vdW-DF2, 0.33 (37%) in r²SCAN+rVV10, 0.18 (21%) in optB88-vdW and 0.27 (30%) in RPBE. These are too few for a pass.", "A lower arrangement may exist. A fragment that is no step's reactant has seldom had such a start.", "Of 161 random states and tops on covered faces, a search twice as long from another seed found one lower by over 0.1 eV for 29 (18%), by 1.12 eV at most, and only a higher one for 25. It found one for 1 of the 2 that had none.", "In 14 random cases with no spin in the narrower cells, VASP's r²SCAN+rVV10 gave the saddles' heights over their two ends within 0.008 eV of this program's on average (1.0% of their mean size), and 0.04 eV at worst."], "outcome": "The top is a saddle that was converged on DFT's forces, with a negative curvature along its mode. DFT relaxations from its two sides gave the structures before and after it. Those could stop at 0.05 eV/Å, so either may be a shelf and no true minimum.", "top_above_the_reactants_eV": {"covered": {"rev-vdW-DF2": 0.65, "r²SCAN+rVV10": 0.71, "optB88-vdW": 0.59, "RPBE": 0.57, "range": "0.14 eV, 22% of their mean size (0.12 eV without RPBE)"}, "clean": {"rev-vdW-DF2": 1.34, "r²SCAN+rVV10": 1.38, "optB88-vdW": 1.33, "RPBE": 1.09}}, "top_above_the_products_eV": {"covered": {"rev-vdW-DF2": 1.4, "r²SCAN+rVV10": 1.62, "optB88-vdW": 1.11, "RPBE": 0.99, "range": "0.63 eV, 49% of their mean size (0.51 eV without RPBE)"}, "clean": {"rev-vdW-DF2": 1.18, "r²SCAN+rVV10": 1.25, "optB88-vdW": 1.3, "RPBE": 1.31}}, "reaction_energy_eV": {"covered": {"rev-vdW-DF2": -0.75, "r²SCAN+rVV10": -0.91, "optB88-vdW": -0.53, "RPBE": -0.43, "range": "0.48 eV, 73% of their mean size (0.38 eV without RPBE)", "signs": "agree"}, "clean": {"rev-vdW-DF2": 0.16, "r²SCAN+rVV10": 0.13, "optB88-vdW": 0.03, "RPBE": -0.22}}, "rise_of_the_top_from_the_clean_face_eV": {"rev-vdW-DF2": -0.25, "r²SCAN+rVV10": 0.09, "optB88-vdW": -0.63, "RPBE": -0.28, "range": "0.72 eV, 230% of their mean size (0.72 eV without RPBE)", "signs": "differ"}, "rates": {"about": "By transition-state theory, at kT/h over the highest in free energy of the top and the two sides, with no tunnelling, diffusion or count of equivalent paths. Where two fragments meet, a constant is per site, and is to be multiplied by both coverages. The adsorbate's atoms vibrate harmonically on a rigid slab, with imaginary modes and those under 50 cm⁻¹ raised to that, which understates the entropy of what is loosely bound. They leave out the layer's own vibrations and the entropy of its arrangements.", "°C": [200, 300, 400], "forward": {"rev-vdW-DF2_zero_point_change_to_the_top_eV": -0.06, "rev-vdW-DF2_prefactor_over_the_top_at_300_°C_per_s": "2.6e+13", "log10_rate_constant_per_s": {"rev-vdW-DF2": [7.0, 8.2, 9.0], "r²SCAN+rVV10": [6.4, 7.7, 8.6], "optB88-vdW": [7.7, 8.7, 9.5], "RPBE": [7.9, 8.9, 9.7], "range": [1.5, 1.2, 1.1], "range_without_RPBE": [1.3, 1.0, 0.9]}}, "backward": {"rev-vdW-DF2_zero_point_change_to_the_top_eV": -0.03, "rev-vdW-DF2_prefactor_over_the_top_at_300_°C_per_s": "3.0e+13", "log10_rate_constant_per_s": {"rev-vdW-DF2": [-1.2, 1.4, 3.3], "r²SCAN+rVV10": [-3.4, -0.4, 1.7], "optB88-vdW": [1.9, 4.0, 5.4], "RPBE": [3.2, 5.0, 6.3], "range": [6.6, 5.4, 4.6], "range_without_RPBE": [5.3, 4.4, 3.7]}}}, "in_rev-vdW-DF2": {"apart": {"CH3C(O)CHC(CH2)O*": "C to 1 Si (×2); O to 1 Si (×2)", "CH3C(O)CHCCH2*": "C to 1 Si; C to 2 Si; O to 1 Si", "O*": "O to 2 Si"}, "along_the_path": {"before": {"eV_against_the_top_on_the_structures_mesh": -0.64, "parting_C4–O5_Å": 1.47, "bonded": "C to 1 Si (×2); O to 1 Si (×2)"}, "top": {"eV_against_the_top_on_the_structures_mesh": 0.0, "parting_C4–O5_Å": 2.33, "bonded": "C to 1 Si (×2); O to 1 Si (×2)"}, "after": {"eV_against_the_top_on_the_structures_mesh": -0.09, "parting_C4–O5_Å": 3.31, "bonded": "C to 1 Si (×2); O to 1 Si (×2)"}}, "at_the_top": {"bonds_to_the_slab_Å": {"C1–Si(l)": [1.92], "C4–Si(l)": [1.91], "O5–Si(l)": [1.59], "O13–Si(l)": [1.72]}, "own_bonds_Å": {"C1–C4": 1.52, "C4–C6": 1.41, "C6–C8": 1.39, "C8–C9": 1.49, "C8–O13": 1.33}, "bader_charge_e": -3.0, "bader_charges_e": {"C1": -0.63, "C4": -0.55, "O5": -1.36, "C6": 0.01, "C8": 0.62, "C9": 0.04, "O13": -1.34}, "work_function_eV": {"the_layer_alone": 4.58, "with_it": 4.16}, "wavenumbers_cm-1": "133i 57 127 135 145 148 171 223 268 315 354 425 533 576 628 641 654 774 815 927 999 1009 1021 1050 1120 1194 1268 1335 1350 1359 1415 1430 1498 2905 2944 2946 2992 3041 3060", "structure_Å": "C1 0.00 0.00 3.97; H2 -0.79 -0.57 4.49; H3 0.87 0.03 4.65; C4 -0.52 1.41 3.76; O5 -2.80 0.93 3.94; C6 -0.49 2.23 4.91; H7 -0.05 1.78 5.81; C8 -1.10 3.45 5.17; C9 -1.12 4.04 6.54; H10 -2.16 4.13 6.89; H11 -0.70 5.06 6.51; H12 -0.55 3.44 7.25; O13 -1.80 4.18 4.30; Si(l) 0.39 -0.91 2.32; Si(l) -0.67 2.23 2.05; Si(l) -3.33 0.54 2.49; Si(l) -1.61 4.30 2.59"}}, "doubts": ["Some of these results are doubtful; see the notes after them."], "notes_on_the_results": {"doubts": ["CH3C(O)CHC(CH2)O* moves an atom of the slab or the layer by 1.2 Å, so it doesn't simply lie on the face as that was cut.", "CH3C(O)CHCCH2* moves an atom of the slab or the layer by 1.25 Å, so it doesn't simply lie on the face as that was cut.", "O* on the clean face moves an atom of the slab by 1.6 Å, so it doesn't simply lie on the face as that was cut.", "The top moves an atom of the slab or the layer by 1.19 Å, so it doesn't simply lie on the face as that was cut.", "In rev-vdW-DF2 the minimum just after the top is shallow, and lies about 1.31 eV above the products' own states. The way on from there wasn't followed, so the barrier may be too low."]}, "run_times": ["a search for a fragment's layers with the learned potential PET-MAD (124 atoms): 2,722 s on 16 vCPUs (AMD EPYC).", "anneals by molecular dynamics, and relaxations with a learned potential, and not DFT (121 atoms): 119 s on one shared H100.", "relaxations with a learned potential, and not DFT (121 atoms): 1 s on one shared H100.", "rev-vdW-DF2 relaxation of a slab in our DFT code, 5 runs (121 atoms): 138 to 453 s each on 16 vCPUs (AMD EPYC, Intel Xeon).", "rev-vdW-DF2 single point on a slab in our DFT code, with a search for lower electronic states, 4 runs (121 to 134 atoms): 53 to 506 s each on 16 vCPUs (AMD EPYC).", "a search for a fragment's poses with the learned potential PET-MAD (134 atoms): 1,939 s on 16 vCPUs (AMD EPYC).", "a search for a step's saddles with the learned potential PET-MAD (134 atoms): 3,787 s on 16 vCPUs (Intel Xeon).", "rev-vdW-DF2 search for a saddle and its ends in our DFT code, with the learned potential PET-MAD choosing the steps (134 atoms): 2,819 s on 16 vCPUs (Intel Xeon).", "r²SCAN+rVV10 single point on a slab in our DFT code, with a search for lower electronic states, 2 runs (121 to 134 atoms): 326 to 356 s each on 16 vCPUs (AMD EPYC).", "optB88-vdW single point on a slab in our DFT code, with a search for lower electronic states, 2 runs (121 to 134 atoms): 63 to 74 s each on 16 vCPUs (AMD EPYC, Intel Xeon).", "RPBE single point on a slab in our DFT code, with a search for lower electronic states, 2 runs (121 to 134 atoms): 65 to 66 s each on 16 vCPUs (AMD EPYC).", "rev-vdW-DF2 force constants of an adsorbate by finite differences in our DFT code, 3 runs (134 atoms): 794 to 1,060 s each on 16 vCPUs (AMD EPYC)."]}